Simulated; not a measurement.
{"formula": "CaReO4Cl·2H2O", "space_group": "Cmcm", "property": "elastic stiffness", "method": {"name": "r²SCAN, from the stresses under strains of about 1% with the atoms relaxed, at 0 K", "program": "dft", "known_error": "In our tests of r²SCAN on semiconductors and insulators without moments, the bulk modulus was typically 6% from the measured one (167 crystals), and the shear modulus 4%, mostly too high (57)."}, "notes": ["The constants are the independent ones, in Voigt's notation, with x along a and y in the plane of a and b.", "The first three moduli are a polycrystal's, as Hill's means of Reuss's and Voigt's bounds, and they give the sound speeds and the Debye temperature. The hydrostatic bulk modulus is a single crystal's, in the limit of zero pressure. The minimum conductivity is Cahill's estimate of what vibrations alone would carry in the same solid fully disordered, at high temperature, and isn't the crystal's.", "An elastically stable crystal can still have unstable vibrations.", "The values leave out spin–orbit coupling.", "The remaining notes are on the crystal's structure and ground state.", "The gap in r²SCAN is typically 20 to 30% too narrow, by our tests."], "structure": {"cell": {"a": 7.033, "b": 14.19, "c": 6.653}, "sites": [["Ca", "4c", 0, 0.091, 0.25], ["Re", "4c", 0, 0.742, 0.25], ["O", "8e", 0.2024, 0, 0], ["O", "8f", 0, 0.1853, 0.5424], ["O", "8g", 0.1989, 0.6711, 0.25], ["H", "16h", 0.2101, 0.4556, 0.0658], ["Cl", "4c", 0, 0.3848, 0.25]], "relaxed_in": "r²SCAN", "starting_structure": "a measured one from the Crystallography Open Database"}, "values": {"bulk_modulus_GPa": 38.5, "shear_modulus_GPa": 18.7, "young_modulus_GPa": 48.4, "poisson_ratio": 0.29, "elastically_stable": true, "elastic_constants_GPa": {"C11": 63.7, "C12": 21.7, "C13": 32.6, "C22": 52.2, "C23": 29.5, "C33": 69.1, "C44": 24.4, "C55": 20.1, "C66": 17.1}, "density_g_per_cm3": 3.62, "hydrostatic_bulk_modulus_GPa": 37.8, "bulk_modulus_bounds_GPa": [37.8, 39.2], "shear_modulus_bounds_GPa": [18.4, 19.1], "universal_anisotropy_index": 0.22, "bulk_over_shear_modulus": 2.05, "young_moduli_along_x_y_z_GPa": [46.8, 38.4, 44.9], "linear_compressibilities_along_x_y_z_per_TPa": [8.88, 12.7, 4.85], "longitudinal_sound_speed_km_per_s": 4.19, "transverse_sound_speed_km_per_s": 2.28, "mean_sound_speed_km_per_s": 2.54, "debye_temperature_K": 323, "minimum_lattice_thermal_conductivity_W_per_m_K": 0.89}, "ground_state": {"method": "r²SCAN", "program": "dft", "energy_above_hull_meV_per_atom": 0, "magnetic_order": "none"}, "run_times": {"this_property": ["r²SCAN relaxation in a fixed cell for the elastic constants, 7 runs (26 atoms, 48 k-points): from 9 s (1 step) to 28 s (9 steps) on 16 vCPUs (AMD EPYC), summing to 2.4 min."]}}